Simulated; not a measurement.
{"formula": "Cs2Rb3CuSb2", "space_group": "R-3m", "property": "orbital make-up of the electronic states", "method": {"name": "r²SCAN+rVV10, with Löwdin's projections of the states", "program": "our DFT code", "known_error": "In our tests on 61 crystals, our DFT code and VASP agreed within 0.05 eV on a centre and 1 point on a share nine times in ten, but another choice of orbitals often changes a share by 10 to 60% of itself, and typically moves a centre by 0.1 eV, or by 0.3 for an early metal's d and 0.7 for a metal's p."}, "notes": ["Our DFT code projects the states on free atoms' orbitals, made orthogonal by Löwdin's method, and our own script averages over energy, so counts and shares are approximate.", "A shell's centre is the mean energy of the middle 80% of its filled states, over all its element's atoms, and its marks are the means around their 10% and 90% points. Its count includes its share of the bonds, so a formally empty shell has one too.", "The shares of the highest filled and the lowest empty state are means over any states that are degenerate with them. Those within 0.3 eV can differ, since a flatter band nearby can outweigh that state.", "The empty d shell of Cs isn't projected on, so the other atoms' shares take in part of that weight.", "These states are calculated without spin–orbit coupling, which would split Cs 5p, Rb 4p and Sb 5p.", "The remaining notes are on the crystal's structure and ground state.", "The gap in r²SCAN+rVV10 is typically 20 to 30% too narrow, by our tests."], "caution": "Some of these results are doubtful; see the notes after them.", "structure": {"cell": {"a": 6.247, "c": 28.547}, "sites": [["Cs", "6c", 0, 0, 0.1423], ["Rb", "3a", 0, 0, 0], ["Rb", "6c", 0, 0, 0.2845], ["Cu", "3b", 0, 0, 0.5], ["Sb", "6c", 0, 0, 0.4127]], "relaxed_in": "r²SCAN+rVV10", "starting_structure": "a calculated one from the Open Quantum Materials Database"}, "values": {"filled_shells": {"Cs 5p": {"electrons_per_atom": 6.0, "centre_eV": -9.9, "lower_mark_eV": -10.3, "upper_mark_eV": -9.4}, "Rb 4p": {"electrons_per_atom": 6.0, "centre_eV": -12.36, "lower_mark_eV": -13.0, "upper_mark_eV": -12.0}, "Cu 3d": {"electrons_per_atom": 9.8, "centre_eV": -1.83, "lower_mark_eV": -2.2, "upper_mark_eV": -1.3}, "Sb 5s": {"electrons_per_atom": 1.8, "centre_eV": -7.78, "lower_mark_eV": -8.1, "upper_mark_eV": -6.8}, "Sb 5p": {"electrons_per_atom": 4.7, "centre_eV": -0.8, "lower_mark_eV": -2.4, "upper_mark_eV": -0.1}}, "shares_within_0.3_eV_of_the_valence_band_top_percent": {"Sb 5p": 73, "Cu 3d": 14, "the rest": 12}, "shares_within_0.3_eV_of_the_conduction_band_bottom_percent": {"Sb 5s": 24, "Sb 5p": 5, "Cu 3d": 3, "the rest": 68}, "shares_of_the_highest_filled_state_percent": {"Sb 5p": 80, "Cu 3d": 13, "the rest": 7}, "shares_of_the_lowest_empty_state_percent": {"Sb 5s": 28, "Cu 3d": 4, "the rest": 68}}, "ground_state": {"method": "r²SCAN+rVV10", "program": "our DFT code", "energy_above_hull_meV_per_atom": 11, "magnetic_order": "none"}, "notes_on_the_results": {"notes": ["Energies are from the valence-band top, and states are counted down to −12 eV, or −17 for Cs 5p, Rb 4p, Sb 5s and Sb 5p. A shell may have gaps between its marks, so its centre is a mean and needn't be a level. Weight in a distant band can pull a mark far out, and the centre too.", "The highest energy at which Cs 5p holds most of the states is −9.39 eV, and the next band begins 1.20 eV above that. The highest energy at which Rb 4p holds most of the states is −11.99 eV, and the next band begins 1.55 eV above that.", "The rest of the states lies in shells that aren't named, such as most elements' outer s, or in no orbital, as between the atoms. At the conduction-band bottom it is so large that the named shells are a poor description. Most metals' empty p shells aren't projected on, so their neighbours' counts and shares take in part of that weight."]}, "run_times": {"this_property": ["Our DFT code, r²SCAN+rVV10 single point with density of states (8 atoms, 5×5×5 k-mesh, 11×11×11 k-mesh for the density of states): 35 s on 16 vCPUs (Intel Xeon)."]}}